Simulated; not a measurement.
{"formula": "RbPuO3Cl", "space_group": "P2_1/m", "property": "relaxed structure and formation energy", "method": {"name": "r²SCAN+U (U = 1 eV on Pu)", "program": "dft", "known_error": "On 18 oxides and halides of Np and Pu in our tests, each left out of the fit of its elements' energies, it missed measured formation enthalpies by 0.04 eV per atom on average, but, partly against estimated enthalpies, it put some halides 0.05 to 0.27 too low."}, "notes": ["A learned potential took the relaxation's first steps, and DFT finished it. No distortion of lower symmetry was looked for, except any that an order of spins or orbitals brings, so the crystal may be unstable against one.", "The values with spin–orbit coupling rest on a further run, with no atom moved and the spins started along c. All the others leave it out.", "The hull is built from a list of measured and predicted phases of these elements, in the same method. Most of those were relaxed by a learned potential and then loosely by DFT, which in a few left the potential's cell as it was.", "The energies of the metals with a U, and of O₂, F₂ and Cl₂, each have a shift that is fitted to measured formation enthalpies.", "The density takes Pu's mass number as 244.", "A label such as O1 counts that element's sites, in the structure's order.", "The formation energy is relative to bcc Rb, Pu's fitted energy, Cl₂'s fitted energy and O₂'s fitted energy.", "Our list of phases has no other structure of this formula, so none was compared.", "The moments on plutonium are the spins alone, without the orbital moment, which opposes the spin and is usually as large or larger. The real moments on plutonium, and their order, may be quite different, or they may vanish.", "Plutonium has no stable isotope, so this crystal is radioactive.", "The formation energy isn't corrected for spin–orbit coupling.", "In our tests on NpO₂ and PuO₂, the gap in r²SCAN+U was 0.9 to 1.4 eV too narrow (against the measured gaps in McCleskey et al., J. Appl. Phys. 113, 013515, 2013).", "With spin–orbit coupling a gap in r²SCAN+U is usually too narrow, so it needn't be nearer the real one than the gap without.", "r²SCAN+U can choose the wrong magnetic order, or give one to a crystal that really has none."], "caution": "Some of these results are doubtful; see the notes after them.", "values": {"formation_energy_eV_per_atom": -2.484, "energy_above_hull_meV_per_atom": 84, "band_gap_eV": 1.61, "gap_is_direct": false, "least_direct_gap_eV": 1.67, "density_g_per_cm3": 5.44, "volume_Å3_per_atom": 21.01, "magnetic_order": "ferromagnetic", "kind_of_order_is_decided_in_this_method": false, "net_moment_μB_per_formula_unit": 2.0, "band_gap_with_spin_orbit_eV": 1.44, "dimensions_of_bonding": 3, "is_polar": false, "nearest_neighbours_Å": {"Pu–O": 1.77, "Rb–O": 2.84, "Cl–O": 2.94}, "neighbours": {"Rb": "5 O (2 at 2.84, 2 at 3.08 and 1 at 3.28 Å) and 3 Cl (1 at 3.34 and 2 at 3.37 Å) [1 more O at 3.65 Å]", "Pu": "5 O (2 at 1.77 to 1.79 and 3 at 2.21 to 2.24 Å, the nearest two 178° apart) and 2 Cl at 3.02 Å [distorted PuO₅Cl₂ pentagonal bipyramid]", "Cl": "1 O at 2.94 Å, 2 Pu at 3.02 Å and 3 Rb (1 at 3.34 and 2 at 3.37 Å)", "O1": "1 Pu at 1.79 Å and 3 Rb (2 at 3.08 and 1 at 3.28 Å)", "O2": "3 Pu (2 at 2.21 and 1 at 2.24 Å)", "O3": "1 Pu at 1.77 Å and 2 Rb at 2.84 Å"}, "shortest_distances_of_other_pairs_Å": {"Pu–Pu": 3.64}, "lowest_mixture_of_other_formulas": [{"formula": "PuO2", "space_group": "Fm-3m", "share_of_atoms": 0.5, "formation_energy_eV_per_atom": -3.613, "structure_is_from": "the Materials Project"}, {"formula": "RbCl", "space_group": "Fm-3m", "share_of_atoms": 0.25, "formation_energy_eV_per_atom": -2.213, "structure_is_from": "the Materials Project"}, {"formula": "RbClO4", "space_group": "Pnma", "share_of_atoms": 0.25, "formation_energy_eV_per_atom": -0.837, "structure_is_from": "the Materials Project"}], "energy_above_that_mixture_meV_per_atom": 84}, "structure": {"cell": {"a": 7.255, "b": 4.153, "c": 8.629, "beta": 104.15}, "sites": [["Rb", "2e", 0.1432, 0.25, 0.2612], ["Pu", "2e", 0.3849, 0.25, 0.8304], ["Cl", "2e", 0.7686, 0.25, 0.4217], ["O", "2e", 0.1626, 0.25, 0.8855], ["O", "2e", 0.5529, 0.25, 0.0853], ["O", "2e", 0.6008, 0.25, 0.7688]], "relaxed_in": "r²SCAN+U (U = 1 eV on Pu)", "before_relaxation": {"source": "a guess, made by putting other elements into another crystal's structure, and relaxing or resizing it with learned potentials", "space_group": "P2_1/m", "cell": {"a": 7.472, "b": 4.127, "c": 8.661, "beta": 104.6}, "sites": [["Rb", "2e", 0.1434, 0.25, 0.2665], ["Pu", "2e", 0.3864, 0.25, 0.829], ["Cl", "2e", 0.7742, 0.25, 0.4192], ["O", "2e", 0.1683, 0.25, 0.8842], ["O", "2e", 0.5535, 0.25, 0.0859], ["O", "2e", 0.5946, 0.25, 0.7608]]}}, "notes_on_the_results": {"notes": ["Through its 2 Cl and 5 O, Pu shares edges with 4 Pu. That count leaves out Rb.", "The relaxed crystal is itself among the listed phases, one built by analogy with a form of RbUO₃Cl.", "The magnetic order is undecided, since the lowest states are too close to rank with confidence.", "Occupations of the f shells' natural orbitals, out of 1 for each spin, with U = 1 eV on Pu: Pu, majority 0.99, 0.98, 0.66, 0.33 × 2, 0.16, 0.12 and minority 0.57, 0.24 × 2, 0.11, 0.10, 0.05, 0.03. These 5f orbitals are found without spin–orbit coupling, which would mix them, so the real states are combinations of them.", "The electrons with a U may settle in several states, and this is the lowest that a search found in this cell. The orbitals with a U have less symmetry than the starting structure, and the atoms were free to follow.", "The band gap is indirect, from a point near k = (0.41, 0.26, −0.4) to the zone-boundary point k = (0.5, 0, 0). Both edges of the gap belong to the majority spin. The least direct gap within one spin lies at a point near k = (0.51, 0.21, −0.47). Here k is in the reciprocal axes of the conventional cell."]}, "run_times": {"relaxation_and_ground_state": ["The learned potential PET-OMat, first guess at the structure, which DFT may not use (12 atoms): 8 s on 4 vCPUs (AMD EPYC).", "r²SCAN+U single point, 9 runs (12 atoms): from 30 s (24 k-points, spin-polarised, light settings) to 1.9 min (36 k-points, spin-polarised) on 4 vCPUs (Intel Xeon), summing to 9.6 min.", "r²SCAN+U single point, 11 runs: from 24 s (24 atoms, 24 k-points, spin-polarised, light settings) to 7.2 min (24 atoms, 90 k-points, spin-polarised) on 16 vCPUs (Intel Xeon), summing to 14 min.", "r²SCAN+U search for the lowest filling of the orbitals, 2 runs (12 atoms, 12 k-points, spin-polarised, light settings): 32 s to 1.9 min each on 4 vCPUs (Intel Xeon).", "r²SCAN+U relaxation, 5 runs (spin-polarised): from 2.6 min (12 atoms, 180 k-points, 2 steps) to 4.1 min (12 atoms, 150 k-points, 2 steps) on 16 vCPUs (Intel Xeon), summing to 17 min.", "r²SCAN+U relaxation (24 atoms, 90 k-points, spin-polarised, 2 steps): 5.0 min on 32 vCPUs (Intel Xeon).", "r²SCAN+U single point with band energies, 3 runs (12 atoms, 180 k-points, spin-polarised): from 62 s (bands at 15 k-points) to 2.7 min (bands at 52 k-points) on 16 vCPUs (Intel Xeon), summing to 5.8 min.", "r²SCAN+U single point with band energies (12 atoms, 24 k-points, bands at 18 k-points, spin-polarised): 77 s on 4 vCPUs (Intel Xeon).", "r²SCAN+U+SOC single point with band energies, 2 runs (12 atoms, 24 k-points): 2.9 min (bands at 18 k-points) and 7.4 min (with a search for the band edges over many further k-points) on 16 vCPUs (Intel Xeon).", "Together these used 16 vCPU-hours."]}}